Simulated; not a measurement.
{"material": "K on BAs(001)", "family": "semiconductors under one contact", "design": {"semiconductor": "BAs", "face": "(001)", "contact": "K"}, "name": "K on BAs(001)", "semiconductor": "BAs", "semiconductor_face": "(001)", "contact": "K", "contact_structure": "bcc", "contact_space_group": "Im-3m", "spin": "none, so any magnetic order is left out", "terminating_element": null, "segregated_element": null, "method": "Periodic cells of alternating semiconductor and contact, each with two interfaces and its own orientation of the contact, which takes the strain. The learned potential PET-MAD chose each cell's endings and arrangement. Our DFT code then relaxed all but the semiconductor's middle in r²SCAN (PAW, 480 eV). A barrier joins r²SCAN's Fermi level to the bulk's HSE06 band edges through the electrostatic potential in that middle, with spin–orbit coupling in the valence edge. It and the interface energy are means of the cell's two interfaces. The interface energy is against the bulk semiconductor and the strained contact, whose strain energy is the learned potential's, at the chemical potentials given, which are in the middle of any range that is left free, and against the pure element for any added atoms. That with no reservoir has each cell at the potentials that favour it least, of those that the two crystals allow. A relaxation has settled once its forces are under 0.12 eV/Å and the next step promises under 0.03 eV, or once they are under 0.35 eV/Å and two steps have gained under 0.03 eV.", "check_against_measurements": {"summary": "The calculated electron barriers were compared with 84 published values, for cleanly laid metals and a few silicides on 16 semiconductors, and their difference between two semiconductors under one contact was 0.42 eV off (root mean square), or 0.38 eV without two partly finished cases. Diamond, SiC, GaN and ZnO were then set aside, as their barriers had been 0.6 to 1.2 eV off in separate checks of changing the contact, and on the other eleven it was 0.30 eV off, against 0.58 eV for predicting none, with barriers that were 0.16 eV too low on average, and nearly 0.4 eV on ZnS, ZnTe and CdTe. The difference between two contacts on one III–V crystal was worse than predicting none, and so was that between two nitrides or other such compounds on Si or Ge. On Ge, counting a later comparison, six of the seven contacts that were calculated under 0.35 eV measure 0.49 to 0.60. The ordered alloys, InAs, GaSb, AlSb, AlP, BP, BAs, BeTe, CdSe, the polar faces of CdS, compound contacts on any of these but Si and Ge, hole barriers, interface energies and the effect of changing the face are unchecked.", "properties": {"electron barrier": {"bar": "missed, with an error in a change of 0.42 eV, against a bar of 0.40 and 1.50 for predicting no change, once two partly finished cases are counted", "least_change_taken_as_resolved": "0.45 eV"}}, "failed": {"a barrier's change between two contacts on one III–V crystal": "an error in a change of 0.22 eV, against a bar of 0.40 and 0.17 for predicting no change", "a barrier's change between two nitrides or other such compounds on Si or Ge": "an error in a change of 0.36 eV, against a bar of 0.40 and 0.26 for predicting no change"}}, "notes": ["arsenic's chemical potential is against its layers as r²SCAN relaxed them, which lie much further apart than in grey arsenic", "every interface is clean and at 0 K; the search lets the outer 3 to 4 Å of each crystal mix, which for a reactive metal can take up most or all of the contact, as that may be only 11 Å thick", "the search is short and can miss the lowest arrangement, and the barriers have no image lowering or band bending", "the k-mesh is shifted to leave out the zone's centre, so states at a band's very edge aren't sampled; a negative barrier means that the Fermi level lies in the band, and its size is rough", "VASP supplied the band edges' small steps from the k-mesh to the true extrema, and the spin–orbit shift"], "caution": "Some of these results are doubtful; see the notes after them.", "electron_barrier_eV": 1.7, "hole_barrier_eV": 0.06, "hse06_band_gap_eV": 1.76, "interface_energy_J_per_m2": -0.19, "interface_energy_with_no_reservoir_J_per_m2": -0.12, "values_are": "means over the cells", "cells_without_a_result": 0, "barrier_standard_error_eV": 0.14, "barrier_standard_error_is": "from the 0.14 eV by which such a contact's cells usually scatter", "chemical_potentials_against_the_elements_eV": {"B": -0.1, "As": -0.1, "K": 0.0}, "cells": [{"contact_face": "(100)", "contact_strains_percent": [0.2, 0.2], "area_angstrom2": 57.3, "formula": "As55B50K12", "electron_barrier_eV": 1.7, "hole_barrier_eV": 0.06, "interface_energy_J_per_m2": -0.19, "k_mesh": [4, 4, 1], "largest_force_eV_per_angstrom": 0.043, "relaxation_settled": true, "thickest_mixed_layer_angstrom": 0.0, "contact_atoms": 12, "contact_atoms_over_3.6_angstrom_from_the_semiconductors": 4, "structure_from_the_learned_potential": {"lattice_angstrom": [[3.384, 6.769, 0.0], [-6.769, 3.384, 0.0], [1.704, -3.395, 39.294]], "species": ["K", "K", "K", "K", "As", "As", "As", "As", "As", "B", "B", "B", "B", "B", "As", "As", "As", "As", "As", "B", "B", "B", "B", "B", "As", "As", "As", "As", "As", "B", "B", "B", "B", "B", "As", "As", "As", "As", "As", "B", "B", "B", "B", "B", "As", "As", "As", "As", "As", "B", "B", "B", "B", "B", "As", "As", "As", "As", "As", "B", "B", "B", "B", "B", "As", "As", "As", "As", "As", "B", "B", "B", "B", "B", "As", "As", "As", "As", "As", "B", "B", "B", "B", "B", "As", "As", "As", "As", "As", "B", "B", "B", "B", "B", "As", "As", "As", "As", "As", "B", "B", "B", "B", "B", "As", "As", "As", "As", "As", "K", "K", "K", "K", "K", "K", "K", "K"], "cartesian_positions_angstrom": [[-3.305, 2.144, -13.943], [-3.553, 8.088, -13.774], [0.449, 1.551, -13.656], [-0.358, 5.173, -13.27], [-5.078, 6.77, -11.428], [1.703, 7.089, -11.395], [-5.073, 3.045, -11.358], [-1.677, 2.962, -11.363], [-1.694, 7.226, -11.356], [-3.415, 6.836, -10.218], [0.031, 3.328, -10.207], [-3.366, 3.295, -10.167], [-0.002, 6.86, -10.166], [3.385, 6.77, -10.154], [-3.357, 5.082, -9.053], [-0.024, 5.08, -9.041], [0.049, 1.686, -8.949], [-3.435, 8.471, -8.948], [-3.376, 1.695, -8.881], [-1.694, 5.081, -7.816], [-5.034, 5.075, -7.792], [1.652, 5.082, -7.784], [-1.719, 8.469, -7.756], [-1.66, 1.687, -7.75], [1.692, 3.386, -6.591], [-1.705, 6.763, -6.587], [-1.68, 3.397, -6.587], [-5.069, 3.394, -6.576], [1.687, 6.764, -6.571], [-0.009, 6.77, -5.383], [-3.377, 3.387, -5.384], [-3.389, 6.77, -5.385], [-6.768, 3.386, -5.38], [0.004, 3.386, -5.385], [-3.384, 1.694, -4.189], [-3.385, 5.079, -4.189], [-3.381, 8.462, -4.188], [-0.002, 1.695, -4.188], [0.002, 5.078, -4.188], [1.692, 5.077, -2.992], [-1.692, 1.692, -2.992], [-1.692, 5.077, -2.992], [-1.692, 8.461, -2.992], [-5.077, 5.077, -2.992], [1.692, 6.769, -1.795], [-1.692, 3.384, -1.795], [-1.692, 6.769, -1.795], [-5.077, 3.384, -1.795], [1.692, 3.384, -1.795], [-3.384, 6.769, -0.598], [-6.769, 3.384, -0.598], [0.0, 3.384, -0.598], [0.0, 6.769, -0.598], [-3.384, 3.384, -0.598], [-3.384, 8.461, 0.598], [0.0, 1.692, 0.598], [0.0, 5.077, 0.598], [-3.384, 1.692, 0.598], [-3.384, 5.077, 0.598], [-1.692, 5.077, 1.795], [-1.692, 8.461, 1.795], [-5.077, 5.077, 1.795], [1.692, 5.077, 1.795], [-1.692, 1.692, 1.795], [-1.692, 6.769, 2.992], [-5.077, 3.384, 2.992], [-5.077, 6.769, 2.992], [1.692, 6.769, 2.992], [-1.692, 3.384, 2.992], [-0.001, 3.384, 4.187], [-0.0, 6.766, 4.187], [-3.384, 3.381, 4.188], [-3.385, 6.768, 4.188], [-3.386, 10.154, 4.188], [-0.0, 5.075, 5.386], [-3.385, 1.686, 5.383], [-3.385, 5.074, 5.383], [-3.386, 8.462, 5.384], [0.0, 1.696, 5.384], [-1.693, 1.69, 6.577], [-5.077, 5.07, 6.58], [1.692, 5.066, 6.582], [-1.694, 8.462, 6.579], [-1.694, 5.083, 6.581], [-1.699, 3.388, 7.77], [1.697, 6.761, 7.77], [-5.078, 3.382, 7.781], [-5.067, 6.754, 7.784], [-1.704, 6.779, 7.784], [-0.004, 3.35, 8.951], [0.001, 6.797, 8.952], [-3.385, 3.422, 8.978], [-3.387, 10.109, 8.978], [-3.386, 6.766, 9.019], [-0.003, 5.074, 10.077], [-0.005, 1.632, 10.14], [-3.385, 1.747, 10.141], [-3.387, 5.09, 10.242], [-3.387, 8.442, 10.243], [-1.696, 1.686, 11.328], [-1.608, 5.073, 11.363], [1.6, 5.071, 11.364], [-5.136, 5.038, 11.415], [-1.639, 8.493, 11.416], [-1.283, 6.767, 12.548], [1.336, 6.788, 12.553], [1.272, 3.375, 12.549], [-1.346, 3.355, 12.554], [-5.075, 3.382, 12.679], [-3.758, 8.448, 14.565], [-3.014, 5.083, 14.58], [-0.075, 8.348, 14.964], [0.062, 1.806, 14.983], [0.038, 5.09, 18.612], [-5.048, 3.312, 18.873], [-3.395, 6.69, 21.592], [-1.588, 1.727, 21.72]]}, "structure_relaxed_in_r2scan": {"lattice_angstrom": [[3.384, 6.769, 0.0], [-6.769, 3.384, 0.0], [1.695, -3.397, 39.202]], "species": ["K", "K", "K", "K", "As", "As", "As", "As", "As", "B", "B", "B", "B", "B", "As", "As", "As", "As", "As", "B", "B", "B", "B", "B", "As", "As", "As", "As", "As", "B", "B", "B", "B", "B", "As", "As", "As", "As", "As", "B", "B", "B", "B", "B", "As", "As", "As", "As", "As", "B", "B", "B", "B", "B", "As", "As", "As", "As", "As", "B", "B", "B", "B", "B", "As", "As", "As", "As", "As", "B", "B", "B", "B", "B", "As", "As", "As", "As", "As", "B", "B", "B", "B", "B", "As", "As", "As", "As", "As", "B", "B", "B", "B", "B", "As", "As", "As", "As", "As", "B", "B", "B", "B", "B", "As", "As", "As", "As", "As", "K", "K", "K", "K", "K", "K", "K", "K"], "cartesian_positions_angstrom": [[-3.332, 2.109, -13.877], [-3.535, 8.13, -13.721], [0.422, 1.578, -13.632], [-0.339, 5.154, -13.251], [-5.077, 6.77, -11.406], [1.697, 7.071, -11.382], [-5.079, 3.063, -11.353], [-1.684, 2.984, -11.362], [-1.698, 7.193, -11.352], [-3.407, 6.825, -10.206], [0.02, 3.331, -10.2], [-3.372, 3.296, -10.173], [-0.008, 6.851, -10.173], [3.383, 6.768, -10.162], [-3.36, 5.069, -9.043], [-0.021, 5.085, -9.032], [0.047, 1.678, -8.948], [-3.436, 8.473, -8.948], [-3.378, 1.69, -8.89], [-1.694, 5.077, -7.808], [-5.036, 5.072, -7.786], [1.654, 5.08, -7.779], [-1.717, 8.465, -7.753], [-1.664, 1.686, -7.748], [1.693, 3.383, -6.588], [-1.703, 6.761, -6.586], [-1.682, 3.392, -6.584], [-5.069, 3.389, -6.573], [1.687, 6.763, -6.569], [-0.008, 6.77, -5.384], [-3.377, 3.383, -5.384], [-3.388, 6.769, -5.386], [-6.767, 3.383, -5.381], [0.004, 3.383, -5.386], [-3.384, 1.692, -4.186], [-3.386, 5.076, -4.189], [-3.381, 8.46, -4.188], [-0.003, 1.692, -4.188], [0.002, 5.076, -4.19], [1.692, 5.077, -2.992], [-1.692, 1.692, -2.992], [-1.692, 5.077, -2.992], [-1.692, 8.461, -2.992], [-5.077, 5.077, -2.992], [1.692, 6.769, -1.795], [-1.692, 3.384, -1.795], [-1.692, 6.769, -1.795], [-5.077, 3.384, -1.795], [1.692, 3.384, -1.795], [-3.384, 6.769, -0.598], [-6.769, 3.384, -0.598], [0.0, 3.384, -0.598], [0.0, 6.769, -0.598], [-3.384, 3.384, -0.598], [-3.384, 8.461, 0.598], [0.0, 1.692, 0.598], [0.0, 5.077, 0.598], [-3.384, 1.692, 0.598], [-3.384, 5.077, 0.598], [-1.692, 5.077, 1.795], [-1.692, 8.461, 1.795], [-5.077, 5.077, 1.795], [1.692, 5.077, 1.795], [-1.692, 1.692, 1.795], [-1.692, 6.769, 2.992], [-5.077, 3.384, 2.992], [-5.077, 6.769, 2.992], [1.692, 6.769, 2.992], [-1.692, 3.384, 2.992], [-0.001, 3.387, 4.186], [0.0, 6.766, 4.186], [-3.384, 3.382, 4.188], [-3.385, 6.768, 4.188], [-3.386, 10.154, 4.188], [-0.001, 5.076, 5.385], [-3.386, 1.687, 5.383], [-3.386, 5.074, 5.385], [-3.385, 8.462, 5.385], [-0.0, 1.697, 5.383], [-1.693, 1.692, 6.577], [-5.079, 5.073, 6.581], [1.691, 5.069, 6.581], [-1.693, 8.464, 6.581], [-1.694, 5.084, 6.581], [-1.697, 3.39, 7.768], [1.694, 6.763, 7.768], [-5.078, 3.384, 7.78], [-5.069, 6.758, 7.783], [-1.702, 6.78, 7.783], [-0.004, 3.356, 8.95], [0.001, 6.798, 8.95], [-3.384, 3.426, 8.974], [-3.388, 10.112, 8.974], [-3.386, 6.769, 9.008], [-0.002, 5.077, 10.089], [-0.008, 1.635, 10.143], [-3.38, 1.749, 10.144], [-3.378, 5.094, 10.235], [-3.394, 8.443, 10.236], [-1.694, 1.692, 11.34], [-1.611, 5.079, 11.372], [1.606, 5.075, 11.372], [-5.127, 5.05, 11.408], [-1.646, 8.49, 11.409], [-1.304, 6.777, 12.549], [1.356, 6.792, 12.548], [1.298, 3.376, 12.55], [-1.36, 3.362, 12.549], [-5.078, 3.386, 12.651], [-3.719, 8.442, 14.528], [-3.049, 5.095, 14.536], [-0.051, 8.373, 14.918], [0.049, 1.784, 14.931], [0.052, 5.091, 18.642], [-5.041, 3.326, 18.908], [-3.371, 6.699, 21.487], [-1.581, 1.725, 21.616]]}}], "notes_on_the_results": {"notes": ["in cell 1 the two interfaces together are rich in the semiconductor's anions, as the search could choose among a face's endings and add atoms; a real contact with fewer to draw on could have another barrier", "at hole barriers under 0.23 eV the Fermi level is inside r²SCAN's own valence band, whose holes may hold the barrier up", "a negative interface energy may mean that the two crystals gain by reacting, or may come from where a free chemical potential was put in its range. The barrier is that of the arrangements found, and another search could give a different one", "the search could add or remove atoms at the chemical potentials given, as if from a reservoir, and the interface energy includes what that gained; had the two crystals been their only source, with pure elements left over, the same cells would give −0.12 J/m², or less if those elements reacted in turn"]}, "run_times": ["structure search with the learned potential PET-MAD (117 atoms): 487 s on 16 vCPUs (AMD EPYC).", "r²SCAN relaxation in our DFT code (117 atoms): 400 s on 16 vCPUs (Intel Xeon).", "r²SCAN single point in our DFT code (117 atoms): 1,443 s on 16 vCPUs (Intel Xeon)."]}